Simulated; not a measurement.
{"formula": "Sr2Ru3O10", "space_group": "P-1", "property": "surface energy and band edges", "of": {"face": "(0 0 1)", "terminations": ["half a plane of O, with half a plane of Ru at 0.49 Å, half a plane of O at 0.98 Å and Sr at 1.40 Å beneath it as cut", "half a plane of O, with half a plane of Ru at 0.49 Å, half a plane of O at 0.97 Å and Sr at 1.40 Å beneath it as cut"]}, "method": {"name": "r²SCAN on a slab", "program": "dft", "known_error": "Magnets with a gap are untested, and on ten faces of other crystals ionisation energies were on average 0.8 eV too low in r²SCAN and 0.4 eV off in HSE06, and up to 1.7 and 1.1 too low."}, "notes": ["The slab was started in the crystal's magnetic order, and no other was tried at the face.", "The band edges are the crystal's own, and leave out the face's states in the gap, which either side may hold.", "The moments are sizes, for each element's outermost atoms, however deep those lie. Each is within a sphere whose radius is about 0.4 of its atom's shortest bond, so a change in that bond at the face changes the value by that alone.", "The cut isn't flat, but goes round some atoms.", "The cut breaks 18.5 Sr–O (2.60 to 2.82 Å) and 6.2 Ru–O (1.98 Å) bonds per nm², besides 3.1 Sr–O (3.16 Å) contacts, for the two new faces together.", "The slab's two sides differ, so its energy and stress are their means, and any pair of numbers is in the order of the terminations.", "The slab's atoms weren't shaken in DFT, so any distortion that orders the orbitals at the face may have been missed. In our tests with a U on six faces whose ions have a choice of orbitals, shaking lowered two surface energies, by 12 and 23%.", "The slab is bare and stoichiometric. A learned potential (PET-OMat) chose its cut and starting positions, from which r²SCAN relaxed it, with its middle held. A reconstruction may have been missed.", "The remaining notes are on the crystal's structure and ground state.", "r²SCAN can choose the wrong magnetic order, or give one to a crystal that really has none."], "caution": "Some of these results are doubtful; see the notes after them.", "structure": {"cell": {"a": 5.873, "b": 6.193, "c": 6.404, "alpha": 75.56, "beta": 89.77, "gamma": 62.87}, "sites": [["Sr", "2i", 0.3208, 0.3408, 0.8522], ["Ru", "1a", 0, 0, 0], ["Ru", "2i", 0.2526, 0.9964, 0.5002], ["O", "2i", 0.1112, 0.7607, 0.5566], ["O", "2i", 0.1434, 0.6638, 0.0792], ["O", "2i", 0.259, 0.9994, 0.1972], ["O", "2i", 0.2714, 0.974, 0.8086], ["O", "2i", 0.3807, 0.2419, 0.4621]], "relaxed_in": "r²SCAN", "starting_structure": "a calculated one from the Materials Project", "slab": {"atoms": 90, "thickness_A": 18.5, "surface_cell": {"a": 6.3, "b": 10.3, "gamma": 93.4}}}, "values": {"mean_surface_energy_J_per_m2": 0.8, "ionisation_energy_eV": [5.35, 5.26], "electron_affinity_eV": [4.99, 4.89], "empty_surface_states_below_conduction_bottom_eV": 0.11, "mean_tensile_surface_stress_averaged_over_directions_N_per_m": 0.6, "outer_atoms_move_out_from_slab_middle_A": [{"O": -0.12}, {"O": -0.03}], "moment_within_spheres_of_topmost_atoms_μB": [{"Ru": 0.0}, {"Ru": 0.71}], "their_moment_within_spheres_in_the_crystal_μB": [{"Ru": 0.0}, {"Ru": 0.0}]}, "ground_state": {"method": "r²SCAN", "program": "dft", "energy_above_hull_meV_per_atom": 80, "magnetic_order": "antiferromagnetic"}, "notes_on_the_results": {"notes": ["Relaxing moves O atoms by up to 2.0 Å, so the values are of a face that has rearranged, and may no longer end as it was cut.", "The final run leaves forces of up to 1.10 eV/Å, so the slab isn't fully relaxed.", "A calculation of the band edges in HSE06 failed.", "The remaining notes are on the crystal's structure and ground state.", "The crystal's relaxation began in space group C2/m with 15 atoms in the primitive cell, and didn't keep that symmetry.", "Without a U, the gap in r²SCAN of a compound with moments on an open d shell can be several times too narrow.", "The ground state leaves out spin–orbit coupling, which is strong on Ru, and can change or remove the moments, and with them the order and any gap."]}, "run_times": {"this_property": ["The learned potential PET-OMat, first guess at the structure, which DFT may not use (30 atoms): 13 s on 4 vCPUs (AMD EPYC).", "The learned potential PET-OMat, screening and relaxations of candidate slabs, 4 runs: from 89 s (at most 96 atoms, 1 face) to 8.4 min (at most 200 atoms, 7 faces) on 16 vCPUs (AMD EPYC), summing to 17 min.", "r²SCAN relaxation in a fixed cell (60 atoms, 9 k-points, spin-polarised, cell with vacuum, 25 steps): 35 min on 16 vCPUs (AMD EPYC).", "r²SCAN relaxation in a fixed cell, 3 runs (spin-polarised, cell with vacuum): from 2.0 h (90 atoms, 9 k-points, 14 steps) to 3.5 h (90 atoms, 12 k-points, 10 steps) on 32 vCPUs (AMD EPYC), summing to 7.7 h.", "r²SCAN single point, 7 runs (spin-polarised): from 36 s (30 atoms, 84 k-points) to 21 min (90 atoms, 15 k-points, cell with vacuum) on 16 vCPUs, summing to 61 min.", "r²SCAN single point (60 atoms, 15 k-points, spin-polarised, cell with vacuum): 12 min on 32 vCPUs (AMD EPYC).", "r²SCAN relaxation in a fixed cell, with its SCF unconverged, 3 runs (spin-polarised, cell with vacuum): from 17 min (90 atoms, 9 k-points) to 64 min (60 atoms, 12 k-points, 12 steps) on 16 vCPUs (AMD EPYC), summing to 1.9 h.", "r²SCAN single point, with its SCF unconverged (60 atoms, 15 k-points, spin-polarised, cell with vacuum): 25 min on 16 vCPUs (AMD EPYC).", "r²SCAN single point with band energies, 3 runs (spin-polarised): from 26 s (30 atoms, 18 k-points, bands at 1 k-point) to 19 min (90 atoms, 15 k-points, bands at 17 k-points, cell with vacuum) on 16 vCPUs (AMD EPYC), summing to 21 min.", "HSE06 single point with band energies (30 atoms, 18 k-points, bands at 5 k-points, spin-polarised): 16 min on 16 vCPUs (Intel Xeon).", "HSE06 single point, unfinished (60 atoms, 6 k-points, spin-polarised, cell with vacuum): 10 h on 16 vCPUs (AMD EPYC).", "Together these used 489 vCPU-hours.", "These runs were for 3 cuts of its faces together."]}}